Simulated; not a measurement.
{"formula": "RbLuNiS3", "space_group": "P2_1/m", "property": "refractive index and optical absorption", "method": {"name": "r²SCAN+rVV10 by independent particles, moved to HSE06's gap, without excitons, local fields, phonons or spin–orbit coupling", "program": "dft", "known_error": "We have no test on magnets, and in our tests on 54 other crystals with direct gaps over 1.2 eV, it missed the refractive index measured below the gap by 3% on average."}, "notes": ["HSE06 can open a false gap in a magnetic chalcogenide, pnictide or intermetallic compound of V, Cr, Fe, Co or Ni that is really a metal, or make a real gap far too wide: in one of our tests three times the measured one.", "The onsets share the error of HSE06's gap. In our tests on 44 magnetic insulators of 3d metals, HSE06 missed the measured gap, mostly an edge of absorption, by 0.7 eV on average, and was usually too wide.", "The remaining notes are on the crystal's structure and ground state.", "r²SCAN's large moments can open a gap in a chalcogenide or pnictide of Fe, Co or Ni that is really a metal, as FeSe is, though a real gap may also be over twice as wide.", "r²SCAN+rVV10 can choose the wrong magnetic order, or give one to a crystal that really has none."], "caution": "Some of these results are doubtful; see the notes after them.", "values": {"refractive_index_at_long_wavelengths": 2.46, "electronic_permittivity": 6.18, "refractive_index_at_589_nm": 3.75, "refractive_index_at_589_nm_by_polarisation": {"at 30° from a": 2.17, "at 50° from c": 3.03, "nearly perpendicular to the ac plane": 6.04}, "birefringence_at_long_wavelengths": 0.78, "birefringence_at_589_nm": 3.872, "abbe_number": null, "onset_of_direct_absorption_at_1_per_μm_eV": 1.85, "onset_above_band_gap_eV": 0.2, "onset_of_direct_absorption_at_10_per_μm_eV": 1.88, "direct_absorption_at_589_nm_per_μm": 5.3, "efficiency_of_an_ideal_solar_cell_0.5_μm_thick_by_direct_absorption_percent": 22.5}, "structure": {"cell": {"a": 8.875, "b": 3.869, "c": 9.172, "beta": 109.6}, "sites": [["Rb", "2e", 0.2034, 0.25, 0.2353], ["Lu", "2e", 0.6672, 0.25, 0.1403], ["Ni", "2e", 0.0798, 0.25, 0.5935], ["S", "2e", 0.1232, 0.25, 0.8516], ["S", "2e", 0.5315, 0.25, 0.8383], ["S", "2e", 0.8177, 0.25, 0.458]], "relaxed_in": "r²SCAN+rVV10", "starting_structure": "a calculated one from the Open Quantum Materials Database"}, "ground_state": {"method": "r²SCAN+rVV10", "program": "dft", "energy_above_hull_meV_per_atom": 71, "magnetic_order": "antiferromagnetic"}, "notes_on_the_results": {"notes": ["Every transition is moved up by 1.58 eV, which makes the least direct gap 1.85 eV, as in HSE06. The band gap in HSE06 is 1.65 eV, and without phonons nothing is absorbed between the two.", "The transition across r²SCAN+rVV10's least direct gap is weak: its Kane energy 2|p|²/m is 0.03 eV, as a mean over polarisations. No transition at that point up to 3.0 eV higher has a mean Kane energy of 1 eV. But absorption is strong just above that gap, so the transition across the least direct gap doesn't describe the edge.", "Some polarisation reaches 1 per μm at 1.85 eV, and at 2.29 eV all of them do, a spread of 0.44 eV. The first polarisation lies at 55° from a and the last at 27° from a, 82° apart.", "Up to 9 eV, the mean ε₂, smoothed by 0.1 eV, has peaks of 9.7 at 2.2 eV and 4.4 at 6.2 eV.", "Light of 589 nm lies above the direct gap, so the index there is the real part of a complex one, which we haven't tested and which can change fast with the wavelength. The mean index doesn't rise from 656 nm to 486, where it is 3.15 and 2.16, so it has no Abbe number.", "The mean indices, the absorption, its onsets and the efficiency are from n and k averaged over the three principal polarisations, whose permittivities are the eigenvalues of the complex tensor. The electronic permittivity is the mean of those eigenvalues in the static limit, and so needn't be the mean index squared. At 589 nm the three polarisations have indices of 2.17, 3.03 and 6.04, and coefficients 4πk/λ of 0.05, 3.3 and 13 per μm. The onsets that are given for single polarisations are for linear ones, which needn't be these. Where the polarisations differ much, a real film or powder can be far from their mean, depending on its grains' size and orientation.", "Sunlight (AM1.5G) offers 24.0 mA/cm² above the band gap of 1.65 eV, of which a film 500 nm thick on a mirror, with no reflection at its front, absorbs 18.2 by direct transitions. With only the radiative loss of a perfect absorber with that gap, a film's efficiency would be 22.5%. That is as uncertain as the absorption near the edge.", "The shift exceeds the gap that it corrects, so the strength of the absorption near the edge is uncertain. Where that absorption is strong, the index is uncertain too, even at long wavelengths. In a magnet one shift for all transitions is crude, and those within an ion's own shell, which colour many such crystals, are missing. Its magnetic order, with its orbitals, has less symmetry than the given structure, and so adds to any difference between polarisations. Domains, or warmth, would average that part out.", "The remaining notes are on the crystal's structure and ground state.", "In its magnetic order, a distortion strains the crystal by up to 0.6% and shifts atoms by up to 0.02 Å, which is averaged out in the structure that is given."]}, "run_times": {"this_property": ["HSE06 single point with band energies, 2 runs (24 atoms, 18 k-points, bands at 8 k-points, spin-polarised): 2.3 to 7.8 min each on 32 vCPUs (Intel Xeon).", "PBEsol+U single point, 2 runs (24 atoms, 8 k-points, spin-polarised): 26 to 29 s each on 4 vCPUs (Intel Xeon).", "PBEsol+U search for the lowest filling of the orbitals (24 atoms, 8 k-points, spin-polarised, light settings): 13 min on 4 vCPUs (Intel Xeon).", "r²SCAN+rVV10 single point with independent-particle optics (24 atoms, 192 k-points, 48-point k-mesh for the optics, 288 bands, k·p interpolation between the k-points, spin-polarised): 10 min on 16 vCPUs (Intel Xeon).", "r²SCAN+rVV10 single point with independent-particle optics (24 atoms, 192 k-points, 1 k-point for the optics, 70 empty bands, spin-polarised): 98 s on 16 vCPUs (AMD EPYC).", "Together these used 9.4 vCPU-hours."]}}